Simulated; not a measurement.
{"formula": "C6H11NO", "space_group": "C2/c", "property": "orbital make-up of the electronic states", "method": {"name": "r²SCAN+rVV10, with Löwdin's projections of the states", "program": "our DFT code", "known_error": "In our tests on 61 crystals, our DFT code and VASP agreed within 0.05 eV on a centre and 1 point on a share nine times in ten, but another choice of orbitals often changes a share by 10 to 60% of itself, and typically moves a centre by 0.1 eV, or by 0.3 for an early metal's d and 0.7 for a metal's p."}, "notes": ["Our DFT code projects the states on free atoms' orbitals, made orthogonal by Löwdin's method, and our own script averages over energy, so counts and shares are approximate.", "A shell's centre is the mean energy of the middle 80% of its filled states, over all its element's atoms, and its marks are the means around their 10% and 90% points. Its count includes its share of the bonds, so a formally empty shell has one too.", "What a shell has below the lowest energy that is counted, as in the 2s bands of N, O and F, is left out, so its count can be short.", "Energies are from the valence-band top, and states are counted down to −12 eV. A shell may have gaps between its marks, so its centre is a mean and needn't be a level. Weight in a distant band can pull a mark far out, and the centre too.", "The shares of the highest filled and the lowest empty state are means over any states that are degenerate with them. Those within 0.3 eV can differ, since a flatter band nearby can outweigh that state.", "The rest of the states lies in shells that aren't named, such as most elements' outer s, or in no orbital, as between the atoms.", "The remaining notes are on the crystal's structure and ground state.", "In a crystal of molecules, the gap in r²SCAN+rVV10 was typically 35 to 45% narrower than by G₀W₀ in our tests."], "values": {"filled_shells": {"C 2p": {"electrons_per_atom": 2.9, "centre_eV": -4.43, "lower_mark_eV": -8.1, "upper_mark_eV": -2.0}, "H 1s": {"electrons_per_atom": 0.7, "centre_eV": -4.68, "lower_mark_eV": -9.2, "upper_mark_eV": -2.0}, "O 2p": {"electrons_per_atom": 4.7, "centre_eV": -2.57, "lower_mark_eV": -6.4, "upper_mark_eV": -0.2}, "N 2p": {"electrons_per_atom": 3.8, "centre_eV": -4.7, "lower_mark_eV": -9.6, "upper_mark_eV": -0.2}}, "shares_within_0.3_eV_of_the_valence_band_top_percent": {"O 2p": 51, "N 2p": 28, "C 2p": 14, "H 1s": 5, "the rest": 2}, "shares_within_0.3_eV_of_the_conduction_band_bottom_percent": {"C 2p": 48, "O 2p": 16, "N 2p": 12, "H 1s": 10, "the rest": 15}, "shares_of_the_highest_filled_state_percent": {"O 2p": 54, "N 2p": 24, "C 2p": 16, "H 1s": 4, "the rest": 2}, "shares_of_the_lowest_empty_state_percent": {"C 2p": 46, "O 2p": 14, "N 2p": 13, "H 1s": 12, "the rest": 14}}, "structure": {"cell": {"a": 18.39, "b": 7.458, "c": 9.509, "beta": 110.78}, "sites": [["C", "8f", 0.0408, 0.2421, 0.0957], ["C", "8f", 0.0731, 0.3211, 0.9819], ["C", "8f", 0.09, 0.0883, 0.1899], ["C", "8f", 0.152, 0.4129, 0.0517], ["C", "8f", 0.1576, 0.1539, 0.3227], ["C", "8f", 0.2159, 0.287, 0.1474], ["H", "8f", 0.0182, 0.1923, 0.463], ["H", "8f", 0.0312, 0.4168, 0.9103], ["H", "8f", 0.0355, 0.3476, 0.1718], ["H", "8f", 0.0551, 0.0046, 0.2354], ["H", "8f", 0.0786, 0.2128, 0.9083], ["H", "8f", 0.111, 0.0046, 0.1176], ["H", "8f", 0.1475, 0.4727, 0.6206], ["H", "8f", 0.1698, 0.4675, 0.962], ["H", "8f", 0.2136, 0.1612, 0.0865], ["H", "8f", 0.2271, 0.1532, 0.8327], ["H", "8f", 0.2419, 0.2063, 0.6117], ["O", "8f", 0.1612, 0.1223, 0.4539], ["N", "8f", 0.2129, 0.249, 0.2956]], "relaxed_in": "r²SCAN+rVV10", "starting_structure": "a measured one from the Crystallography Open Database"}, "ground_state": {"method": "r²SCAN+rVV10", "program": "our DFT code", "energy_above_hull_meV_per_atom": 86, "magnetic_order": "none"}, "notes_on_the_results": {"notes": ["The remaining notes are on the crystal's structure and ground state.", "Its volume ends 8% smaller than in the measured structure from which it began. The calculation leaves out thermal and zero-point expansion."]}, "run_times": {"this_property": ["Our DFT code, r²SCAN+rVV10 single point with density of states (76 atoms, 48 k-points, 448-point k-mesh for the density of states): 91 s on 16 vCPUs (AMD EPYC)."]}}